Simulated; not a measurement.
{"formula": "AgMg2AlSe4", "space_group": "I-42m", "property": "point defect", "of": {"defect": "Cr on Mg's site"}, "method": {"name": "DD-RSH-CAM supercell at one k-point, with the atoms held where r²SCAN+rVV10 left them after a search in PBEsol, and corrected for its size", "program": "Our DFT code for the hybrid's energies, with VASP 6.6.1 for the search and the defect's orbitals, our DFT code for the band gap and the permittivities, and pydefect 0.10.1 for the correction", "known_error": "Only four levels of V to Ni in semiconductors were checked, which were 0.5 eV from measured ones on average and up to 1.2. Those checks against measurement, and any on this hybrid's levels in the notes, took its energies from VASP, and weren't repeated with our DFT code's, which are used here."}, "notes": ["Charges from +4 to −2 were calculated, in a supercell of 48 atoms whose images lie 11.0 Å apart. There, at one mean-value k-point, away from Γ, VASP relaxed 32 defect structures with PBEsol, and then, with r²SCAN+rVV10, the best at each charge that the defect held. A relaxation stops, often at its first step in the second functional, once it is predicted to gain under 4 meV more in the first or 8 meV in the second, and that gain is counted. One that runs out of steps may have up to 50 meV left. The size correction (after Kumagai and Oba) uses a static permittivity of 7.2 to 7.4 by axis.", "Where Cr has a partly filled d or f shell, its levels are less sure, since its structures and spins come from semilocal functionals, and a hybrid too can misplace such a shell.", "Only the nearest neighbours are listed, so longer bonds may be left out.", "The remaining notes are on the crystal's structure and ground state.", "r²SCAN+rVV10 puts Cu's and Ag's filled d levels too high, so such a compound's gap is typically 0.6 to 1.1 eV too narrow, and can close."], "caution": "Some of these results are doubtful; see the notes after them.", "structure": {"cell": {"a": 5.972, "c": 11.287}, "sites": [["Ag", "2a", 0, 0, 0], ["Mg", "4d", 0, 0.5, 0.25], ["Al", "2b", 0, 0, 0.5], ["Se", "8i", 0.2305, 0.2305, 0.3775]], "relaxed_in": "r²SCAN+rVV10", "starting_structure": "a calculated one from the Alexandria database"}, "values": {"host_band_gap_eV": 3.7, "stable_charges": [1, 0, -1], "transition_levels": [{"charges": "+1/0", "above_valence_band_eV": 0.4, "below_conduction_band_eV": 3.3}, {"charges": "0/-1", "above_valence_band_eV": 3.25, "below_conduction_band_eV": 0.45}]}, "ground_state": {"method": "r²SCAN+rVV10", "program": "our DFT code", "energy_above_hull_meV_per_atom": 10, "magnetic_order": "none"}, "notes_on_the_results": {"notes": ["VASP then ran DD-RSH-CAM on five of the defect's structures and on the perfect cell, with the atoms held. Those are the states that were stable in r²SCAN or might become so, with any other spin that lay lowest in PBEsol but that neither of the two could hold, and the hybrid hasn't tested any other charge. The valence-band top is the perfect cell's highest level, moved by r²SCAN's step from its k-point to the true top, and the gap of 3.7 eV is DD-RSH-CAM's by our DFT code. DD-RSH-CAM's share of exact exchange falls from 100% at short range to 20% at long range, which is the inverse of the crystal's electronic permittivity, and is half way between at 0.4 Å. Our DFT code then ran each of VASP's DD-RSH-CAM supercells again, with its own PAW files, starting from VASP's spins, and sought no other spin. The hybrid's energies and forces, the potentials for its size corrections and the perfect cell's levels are all our DFT code's. VASP's runs give only the shapes and heights of the defect's orbitals, which decide whether a state counts, and the atoms' shares of the spin.", "As the Fermi level rises through the gap, the defect's charge goes from +1 to 0, then −1. (+1/0) lies 0.40 eV above the valence-band top and 3.30 eV below the conduction-band bottom. (0/−1) lies 3.25 eV above the valence-band top and 0.45 eV below the conduction-band bottom.", "Counting from the valence-band top, the study from r²SCAN+rVV10's energies, in HSE06's gap of 2.9 eV, has (+2/+1) at 0.03 eV; (+1/0) at 0.90 eV; (0/−1) at 2.35 eV. That puts (+2/+1) 2.88 eV, (+1/0) 2.01 eV and (0/−1) 0.55 eV below HSE06's conduction-band bottom.", "At a charge of +1, with three unpaired electrons and 89% of the atoms' spin on one Cr, it has 4 Se at 2.47 Å, where Mg had 4 Se at 2.56 Å. At a charge of 0, with four unpaired electrons and 98% of the atoms' spin on one Cr, it has 4 Se at 2.54 Å, where Mg had 4 Se at 2.56 Å. At a charge of −1, with five unpaired electrons and 97% of the atoms' spin on one Cr, it has 4 Se at 2.57 to 2.60 Å, where Mg had 4 Se at 2.56 Å.", "At a charge of +2, DD-RSH-CAM leaves a force of 0.9 eV/Å, net of any in the perfect cell, on an atom of a localised state that misses being stable by 0.45 eV, so that state might gain up to some tenths of an eV by relaxing.", "These further numbers aren't settled. A state at a charge of +4 isn't counted, since a carrier is held only weakly or loosely, and a distortion that wasn't calculated might trap it. If it is counted, then by DD-RSH-CAM's own states, at +4, +2, +1, 0 and −1, the uncounted state at a charge of +4 misses being stable by 0.85 eV. The energy of so spread a hole depends on the cell. At its one k-point, the perfect crystal's highest filled level lies 0.02 eV below the valence-band top, and the hole gains up to 0.33 eV by exchange with itself."]}, "run_times": {"this_property": ["Our DFT code, r²SCAN DFPT permittivity and Born charges with their ground state (8 atoms, 75 k-points, further k-points of its own for the field's response): 30 s on 4 vCPUs (Intel Xeon Platinum 8488C).", "Our DFT code, RPA@r²SCAN dielectric matrix at one q-point with its ground state (8 atoms, 4 k-points, 840 empty bands, 150 eV screening cutoff): 21 s on 16 vCPUs (AMD EPYC).", "Our DFT code, DD-RSH-CAM single point (8 atoms, 75 k-points): 43 s on 16 vCPUs (AMD EPYC).", "Our DFT code, DD-RSH-CAM's screened stand-in single point with band energies (8 atoms, 75 k-points, bands at 1 k-point): 55 s on 16 vCPUs (AMD EPYC).", "Our DFT code, r²SCAN single point, 2 runs (8 atoms): 6 s (75 k-points) and 15 s (200 k-points) on 4 vCPUs (Intel Xeon).", "Our DFT code, r²SCAN single point with band energies, 3 runs (8 atoms): from 6 s (75 k-points, bands at 10 k-points) to 13 s (75 k-points, bands at 50 k-points) on 4 vCPUs (Intel Xeon), summing to 28 s.", "Our DFT code, HSE06 single point with band energies (8 atoms, 75 k-points, bands at 1 k-point): 47 s on 16 vCPUs (AMD EPYC).", "Our DFT code, r²SCAN DFPT Γ-point phonons, permittivity and Born charges with their ground state (8 atoms, 75 k-points, further k-points of its own for the field's response): 67 s on 4 vCPUs (Intel Xeon 6975P-C).", "pydefect, finite-size charge corrections, 42 runs: 1 to 4 s each on 4 vCPUs (AMD EPYC), summing to 1.8 min.", "Our DFT code, DD-RSH-CAM single point of a supercell, 6 runs (48 atoms, 1 k-point): from 3.0 min to 13 min (spin-polarised) on 4 vCPUs (Intel Xeon), summing to 58 min.", "Its runs, timed or not, include those on the perfect crystal, and the semilocal search for the defect's structures."]}}